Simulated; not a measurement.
{"formula": "Hf3GeO8", "space_group": "P-43m", "property": "piezoelectric response", "method": {"name": "r²SCAN, from the Berry phases and stresses of strained cells, the Born charges and the vibrations at Γ, at 0 K", "program": "dft", "known_error": "In our tests of r²SCAN on three crystals like wurtzite, d₃₃ was 2 to 20% from the measured one, and a soft crystal's coefficients, or those whose electrons' and atoms' parts largely cancel, can be much further off."}, "notes": ["The coefficients are the independent ones of one domain, in Voigt's notation, with x along a and y in the plane of a and b. e is for a held strain, and d for a free crystal.", "The values leave out spin–orbit coupling.", "The remaining notes are on the crystal's structure and ground state.", "The gap in r²SCAN is typically 20 to 30% too narrow, by our tests."], "structure": {"cell": {"a": 5.036}, "sites": [["Hf", "3c", 0, 0.5, 0.5], ["Ge", "1a", 0, 0, 0], ["O", "4e", 0.2043, 0.2043, 0.2043], ["O", "4e", 0.6997, 0.6997, 0.6997]], "relaxed_in": "r²SCAN", "starting_structure": "a calculated one from the Alexandria database"}, "values": {"largest_longitudinal_e_C_per_m2": 0.94, "largest_longitudinal_d_pC_per_N": 5.5, "largest_shear_d_pC_per_N": 9.5, "size_of_hydrostatic_d_pC_per_N": 0.0, "largest_longitudinal_g_mV_m_per_N": 30.2, "largest_thickness_coupling_k2_percent": 1.4, "largest_shear_thickness_coupling_k2_percent": 4.3, "largest_clamped_film_e31f_C_per_m2": 1.11, "largest_harvesting_figure_GPa": 6.9, "e_C_per_m2": {"e14": -0.82}, "d_pC_per_N": {"d14": -9.5}, "elastic_constants_GPa": {"C11": 414, "C12": 166, "C44": 85.8}}, "ground_state": {"method": "r²SCAN", "program": "dft", "energy_above_hull_meV_per_atom": 13, "magnetic_order": "none"}, "notes_on_the_results": {"notes": ["The longitudinal e is largest in size along [111], at −0.94 C/m². Of that, +0.16 comes from the electrons with the atoms held, and −1.10 from the atoms' shifts, to which the vibration at 180 cm⁻¹ (57% Hf, 31% Ge and 12% O, by kinetic energy) gives −0.77.", "A plate's most nearly longitudinal thickness vibration has a coupling k² of up to 1.4%, with the plate's normal along [111]. Along it, the static permittivity with the cell held is 19.7, and the stiffness against stretching is 364 GPa. A shear thickness vibration's k² is up to 4.3%, with the normal along [110]. Its motion is along (x, y, z) = (0.00, 0.00, 1.00), with an e of 0.82 C/m² in size and a stiffness at zero field of 85.8 GPa. The static permittivity along that normal is 19.7.", "In a film that its substrate holds in the plane, the transverse coefficient e₃₁,f, which is the charge on its faces for a stretch in the plane, is up to 1.11 C/m² in size, with the film's normal along (x, y, z) = (0.43, 0.43, 0.79). With that normal, e₃₁,f is +1.11 C/m² for a stretch along (x, y, z) = (0.71, −0.71, 0.00), against +0.47 for one across that. Of the +1.11, −0.19 comes from the electrons with the atoms held, and +1.30 from the atoms' shifts, to which the vibration at 180 cm⁻¹ (57% Hf, 31% Ge and 12% O, by kinetic energy) gives +0.90. The harvesting figure e₃₁,f²/ε is up to 6.9 GPa, with the normal along (x, y, z) = (0.43, 0.43, 0.79), where the film's relative permittivity is 20.1.", "In size, the largest longitudinal d is 5.5 pC/N, along [111]. The largest voltage coefficient g of a plate with electrodes on its faces, which is d over the free crystal's permittivity, both along its normal, is 30.2 mV m/N, along [111]. The largest shear coefficient of any cut is 9.5 pC/N in size, with the field along [001], and the shear in the plane normal to the field. The crystal isn't polar, so an equal pressure on all sides gives no polarisation."]}, "run_times": {"this_property": ["r²SCAN DFPT Γ-point phonons, permittivity and Born charges with their ground state (12 atoms, 5×5×5 k-mesh, 5×5×5 k-mesh for the density and further k-points of its own for the field's response): 22 s on 16 vCPUs (AMD EPYC).", "r²SCAN single point with Berry-phase polarisation, 3 runs (12 atoms, 5×5×5 k-mesh): 15 to 29 s each on 4 vCPUs (AMD EPYC), summing to 71 s.", "Together these used 11 vCPU-minutes."]}}